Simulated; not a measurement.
{"formula": "Eu2VO4(SO4)", "space_group": "I-4m2", "property": "altermagnetism and spin splitting", "method": {"name": "r²SCAN", "program": "dft", "known_error": "Its classing of a given order agreed with a second analysis for all 137 antiferromagnets in our tests, so it is as sure as the calculated order and structure."}, "notes": ["The remaining notes are on the crystal's structure and ground state.", "r²SCAN can make the volume of a compound of divalent Eu 5% too small. It also binds trivalent Eu too weakly, by about 0.6 eV for each Eu atom beyond its usual error, in our test against measurement.", "r²SCAN can choose the wrong magnetic order in a metal."], "caution": "The crystal's structure or ground state is in some doubt; see the notes after the results.", "structure": {"cell": {"a": 7.283, "c": 6.338}, "sites": [["Eu", "2a", 0, 0, 0], ["Eu", "2c", 0, 0.5, 0.25], ["V", "2b", 0, 0, 0.5], ["S", "2d", 0, 0.5, 0.75], ["O", "8i", 0.1817, 0, 0.6715], ["O", "8i", 0.3374, 0, 0.1096]], "relaxed_in": "r²SCAN", "starting_structure": "a calculated one, made by putting other elements into a structure from the Materials Project or the Crystallography Open Database and relaxing it with the learned potential PET-OMat"}, "values": {"is_altermagnet": false, "largest_spin_moment_within_a_sphere_μB": 6.4}, "ground_state": {"method": "r²SCAN", "program": "dft", "energy_above_hull_meV_per_atom": 0, "magnetic_order": "antiferromagnetic"}, "notes_on_the_results": {"notes": ["In the calculated order, spins are opposed in 1/4 of the Eu1–Eu2 pairs at 3.97 Å. An element's sites are numbered as they come in the structure. The real crystal's pattern can be another.", "It isn't an altermagnet, since a translation takes one spin's atoms to the other's, which makes the two spins' bands the same at every k-point. None of the orders that were searched is one.", "The remaining notes are on the crystal's structure and ground state.", "Its Eu has a moment of about 6 μB, which marks it as trivalent, or nearly so. The real trivalent ion has no moment in its ground state, since its orbital moment, which is left out here, cancels its spin. r²SCAN also puts its one empty majority-spin 4f level at or just above the Fermi level, which closes any real gap or makes it far too narrow.", "The ground state's Fermi level lies less than 0.1 eV above a gap of about 0.3 eV, with 2 electrons between them for every 24 atoms, and less than 0.1 eV below a gap of about 1.4 eV, with 2 holes between them for every 24 atoms. r²SCAN puts europium's filled 4f states too high, which often closes a gap. In that functional the crystal's electrons nearly fill whole bands, so the real one may well be a semiconductor."]}}